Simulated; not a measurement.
{"formula": "MgHgTe2", "space_group": "R3m", "property": "lattice thermal conductivity", "of": {"temperature_K": 300}, "method": {"name": "the phonons' Boltzmann equation with three-phonon, four-phonon and isotope scattering, and wave-like tunnelling between branches, on forces from r²SCAN+rVV10", "program": "The DFT code, phono3py 4.13 and FourPhonon 1.3, with our own scripts for the force constants", "known_error": "In our test of r²SCAN near 300 K on 7 crystals with such strongly damped phonons, it was typically a factor of 1.4 from the measured value, and mostly too low."}, "notes": ["Mg and Hg are ordered here on sites with like surroundings, over which a real sample may mix them at random. The conductivity is the ordered model's. Scattering by disorder is left out, so the disordered alloy's may be several times lower, above all where it mixes unlike masses.", "The conductivity is a mean over directions, for the perfect lattice as it is at 0 K, whether or not that survives to this temperature.", "The force constants were fitted to the forces in 150 randomly displaced supercells, with Born charges found by perturbation theory with r²SCAN.", "The strongest bonds set the cubic forces' share, which says little of a loosely held atom.", "The carriers' medians are weighted by the heat that each mode carries, and that of the free path needn't be the product of the other two. These medians follow whichever modes still carry the heat, so more scattering can raise them.", "Branches are counted from the lowest at each wavevector.", "The phonons' mesh has 3,249 wavevectors, and a listed mode's share of the heat is that of all its equivalent wavevectors together. The modes nearest Γ also stand for the longer waves that the mesh misses, so their shares, and those of the lowest frequencies, depend on the mesh. The four-phonon rates are sampled at random, so the lifetime and share of a mode that is scattered mostly that way can be far off.", "Tunnelling between branches is in the conductivity, and is left out of the shares of the heat and of the medians.", "The grains' walls are taken to scatter every phonon. The values by axis within one grain have the bulk crystal's tunnelling.", "An element's sites are numbered in the order in which the structure lists them.", "Wavevectors q are in the reciprocal axes of the conventional cell.", "The values leave out spin–orbit coupling.", "The remaining notes are on the crystal's structure and ground state.", "The ground state's two gaps alone don't show whether spin–orbit coupling has inverted the bands.", "Without spin–orbit coupling, a narrow gap in r²SCAN+rVV10 of a compound of Sb, Te, Hg or Tl can be too wide as well as too narrow.", "With spin–orbit coupling a gap in r²SCAN+rVV10 is usually too narrow, unless the bands are inverted, so it needn't be nearer the real one than the gap without."], "caution": "Some of these results are doubtful; see the notes after them.", "structure": {"cell": {"a": 4.598, "c": 22.305}, "sites": [["Mg", "3a", 0, 0, 0], ["Hg", "3a", 0, 0, 0.4982], ["Te", "3a", 0, 0, 0.371], ["Te", "3a", 0, 0, 0.8747]], "relaxed_in": "r²SCAN+rVV10", "starting_structure": "a calculated one from the Alexandria database"}, "values": {"conductivity_W_per_m_K": 1.6, "conductivity_by_axis_W_per_m_K": {"a": 1.8, "b": 1.8, "c": 1.1}, "isotopically_pure_conductivity_W_per_m_K": 1.6, "conductivity_in_100_nm_grains_W_per_m_K": 1.1, "conductivity_by_axis_within_one_100_nm_grain_W_per_m_K": {"a": 1.3, "b": 1.3, "c": 0.59}, "frequency_below_which_heat_is_carried_in_100_nm_grains_cm-1": {"50%": 46, "90%": 72}, "percent_of_heat_by_the_lowest_three_branches_in_100_nm_grains": 38, "lattice_thermal_diffusivity_mm2_per_s": 1.3, "isochoric_heat_capacity_MJ_per_m3_K": 1.17, "heat_carriers": {"median_free_path_nm": 17, "median_speed_km_per_s": 1.5, "median_lifetime_ps": 9.6, "percent_of_heat_capacity_that_carries_half_the_heat": 1.7}, "frequency_below_which_heat_is_carried_cm-1": {"50%": 33, "90%": 68}, "percent_of_heat_by_frequency_cm-1": {"0 to 10": 16, "10 to 20": 25, "20 to 30": 7, "30 to 40": 10, "40 to 50": 10, "50 to 60": 15, "60 to 70": 10, "70 to 80": 4, "over 80": 4}, "percent_of_heat_by_branch": {"1": 17, "2": 19, "3": 18, "4": 24, "5": 21, "6": 1, "7 to 12": 1}, "modes_that_carry_the_most_heat": [{"branch": 3, "at": "q = (1/19, 0, 0)", "equivalent_wavevectors": 6, "frequency_cm-1": 15, "speed_km_per_s": 3.1, "lifetime_ps": 76, "percent_of_heat": 4.7}, {"branch": 2, "at": "q = (1/19, 0, 0)", "equivalent_wavevectors": 6, "frequency_cm-1": 6, "speed_km_per_s": 1.5, "lifetime_ps": 320, "percent_of_heat": 4.5}, {"branch": 1, "at": "q = (1/19, 0, 0)", "equivalent_wavevectors": 6, "frequency_cm-1": 6, "speed_km_per_s": 1.6, "lifetime_ps": 270, "percent_of_heat": 4.2}, {"branch": 3, "at": "q = (0, 0, 1/3)", "equivalent_wavevectors": 2, "frequency_cm-1": 16, "speed_km_per_s": 3.2, "lifetime_ps": 78, "percent_of_heat": 2.2}, {"branch": 2, "at": "q = (0, 1/19, 1/3)", "equivalent_wavevectors": 6, "frequency_cm-1": 11, "speed_km_per_s": 1.9, "lifetime_ps": 96, "percent_of_heat": 2.2}, {"branch": 1, "at": "q = (1/19, 0, 1/3)", "equivalent_wavevectors": 6, "frequency_cm-1": 10, "speed_km_per_s": 1.4, "lifetime_ps": 150, "percent_of_heat": 1.9}, {"branch": 1, "at": "q = (1/19, 1/19, 1/3)", "equivalent_wavevectors": 12, "frequency_cm-1": 13, "speed_km_per_s": 1.6, "lifetime_ps": 57, "percent_of_heat": 1.4}, {"branch": 1, "at": "q = (0, 0, 1/3)", "equivalent_wavevectors": 2, "frequency_cm-1": 6, "speed_km_per_s": 1.2, "lifetime_ps": 350, "percent_of_heat": 1.4}], "heat_capacity_weighted_anharmonic_linewidth_percent_of_frequency": 5.8, "cubic_forces_at_classical_thermal_displacements_percent_of_harmonic": 27, "four_phonon_percent_of_heat_carrying_phonons_scattering": 35, "tunnelling_percent_of_conductivity": 5}, "ground_state": {"method": "r²SCAN+rVV10", "program": "dft", "energy_above_hull_meV_per_atom": 11, "magnetic_order": "none"}, "notes_on_the_results": {"notes": ["The conductivity would be 58% higher without four-phonon scattering, and 1% lower in the relaxation-time approximation.", "Our own correction for the longest sound waves, which phono3py's mesh samples poorly, gives 11% of the conductivity.", "Tunnelling isn't calculated again for the mean values without four-phonon scattering, with one isotope of each element and in grains, but is held at 0.08 W/(m K).", "By the fitted force constants, the lowest optical mode at Γ is 25 cm⁻¹, moving the atoms mostly perpendicular to c, with 62% of its kinetic energy on Te (56% on Te1), 27% on Hg and 11% on Mg; and the lowest mode of the waves that double the cell, at q = (0, 1/2, 1), is 15 cm⁻¹, moving the atoms mostly perpendicular to c, with 74% of its kinetic energy on Hg and 26% on Te (25% on Te2). Under 40 cm⁻¹ the fit can be off by tens of cm⁻¹, and can hide a weak instability.", "At 300 K its phonons are strongly damped. Heat then also shifts their frequencies, which is left out, and can change the value by a third or more.", "A separate calculation of its harmonic spectrum, by frozen waves, found no imaginary mode at its own wavevectors."]}, "run_times": {"this_property": ["Drawing of randomly displaced supercells: 1 s on 4 vCPUs (AMD EPYC).", "r²SCAN+rVV10 single point, 90 runs: from 7 s (16 atoms, 2×2×2 k-mesh) to 40 s (24 atoms, 2×2×2 k-mesh) on 4 vCPUs, summing to 25 min.", "r²SCAN+rVV10 single point, 63 runs: from 6 s (28 atoms, 8 k-points) to 27 s (32 atoms, 18 k-points) on 16 vCPUs, summing to 12 min.", "r²SCAN+rVV10 single point (32 atoms, 2×2×2 k-mesh): 3 s on one H100 GPU.", "r²SCAN DFPT permittivity and Born charges with their ground state (4 atoms, 256 k-points, further k-points of its own for the field's response): 35 s on 16 vCPUs (AMD EPYC).", "phono3py and FourPhonon, phonon Boltzmann transport with three-phonon scattering and randomly sampled four-phonon processes, after a fit of force constants to given forces (4 atoms, 3,249 three-phonon q-points): 2.4 min on 16 vCPUs (AMD EPYC).", "Together these used 5.7 vCPU-hours and 3 s of an H100."]}}